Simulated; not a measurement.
{"formula": "BaF3", "space_group": "P2_1/m", "property": "band gap and magnetic moments under pressure", "method": {"name": "r²SCAN, from cells of slightly less and more volume with the shape and atoms relaxed, at 0 K", "program": "dft", "known_error": "In our tests of r²SCAN on nine mostly stiff crystals without moments, the gap's dE/d ln V was on average 1.0 eV from the measured one and its dE/dP 7 meV per GPa, though a soft crystal's error per GPa can be many times that, and those tests say nothing of a magnet's slopes."}, "notes": ["The remaining notes are on the crystal's structure and ground state.", "Where the moments lie on non-metals, the gap in r²SCAN can be far narrower than a hybrid functional's.", "r²SCAN can choose the wrong magnetic order, or give one to a crystal that really has none."], "caution": "Some of these results are doubtful; see the notes after them.", "values": {"gap_slope_with_pressure_meV_per_GPa": null, "gap_slope_with_log_volume_eV": null, "least_direct_gap_slope_with_log_volume_eV": -0.58, "log_moment_slope_with_log_volume": -0.01, "hydrostatic_bulk_modulus_GPa": 45.4}, "structure": {"cell": {"a": 4.268, "b": 4.587, "c": 6.332, "beta": 95.57}, "sites": [["Ba", "2e", 0.2436, 0.25, 0.2671], ["F", "2e", 0.299, 0.25, 0.7881], ["F", "2e", 0.707, 0.25, 0.9693], ["F", "2e", 0.7734, 0.25, 0.5063]], "relaxed_in": "r²SCAN", "starting_structure": "a guess, made by putting other elements into another crystal's structure, and relaxing or resizing it with learned potentials"}, "ground_state": {"method": "r²SCAN", "program": "dft", "energy_above_hull_meV_per_atom": 6, "band_gap_eV": 1.63, "magnetic_order": "ferromagnetic", "kind_of_order_is_decided_in_this_method": false}, "notes_on_the_results": {"notes": ["With 2% less and more volume (steps of 0.02 in ln V), and the shape and atoms relaxed, in the same magnetic order, the pressure changes by +1.03 and −0.79 GPa, which is a bulk modulus of 45.4 GPa. Each 1% of volume changes a by 0.44%, b by 0.22% and c by 0.29%, and the angles too.", "The r²SCAN gap changes by +20 meV when squeezed and by −29 meV when stretched. Those make no single slope, as the top of the valence bands moves to another k-point when squeezed. The squeezed side alone gives a dE/d ln V of −1.01 eV and the stretched side −1.46, and neither counts as a result.", "The least direct gap changes by +9 meV when squeezed and by −14 meV when stretched, so its dE/d ln V is −0.58 eV and its dE/dP is 12.8 meV per GPa.", "The integral of the spin density's size, which is 0.27 μB per atom, changes by +0.04% when squeezed and by −0.02% when stretched, so d ln m/d ln V is −0.01. The net moment doesn't change.", "A slope of under 1 eV in the volume is within the method's error, so even its sign is unsure.", "The remaining notes are on the crystal's structure and ground state.", "The crystal's relaxation moved far from the starting structure.", "The magnetic order is undecided, since the lowest states are too close to rank with confidence.", "The gap depends on the order: in r²SCAN and on the same k-points, another state, with opposed spins and no net moment, has a gap that is 0.11 eV wider."]}, "run_times": {"this_property": ["r²SCAN relaxation in a fixed cell, 9 runs (8 atoms, 280 k-points, spin-polarised): from 12 s (2 steps) to 33 s (6 steps) on 16 vCPUs, summing to 3.1 min.", "r²SCAN single point with band energies, 3 runs (8 atoms, 280 k-points, spin-polarised): from 14 s (bands at 80 k-points) to 14 s (bands at 78 k-points) on 16 vCPUs (Intel Xeon), summing to 42 s.", "Together these used 61 vCPU-minutes."]}}